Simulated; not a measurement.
{"series": "Capture at the (+1/0) level of As_N in wurtzite GaN, alone and with a neighbouring defect", "what_changes": "the neighbour", "about": "These values are gathered from the members' own records, and the series may have further members that aren't given here. A pair of members is compared in the methods that have both. The methods disagree on it if two put it in opposite orders, each by more than any stated margin, and it's otherwise too close to tell if one is within that margin. Signs are counted likewise. A percentage is null where the mean size is within the margin. Agreement between methods doesn't show that they're right.", "quantities": [{"quantity": "the level above the valence band, in eV", "methods_and_checks": ["DFT, in supercells of 120 to 224 sites, with the screened hybrid HSE06, r²SCAN with 1/ε∞ of exact exchange (DD-r²SCAN), the middle-range hybrid HISS and plain r²SCAN. Each has its own band edges and its own curves, along the line between the two charges' minima. A small v is a vacancy. HSE06's levels passed their lab check, missing 55 measured ones, mostly in Si, Ge and GaN, by 0.13 eV on average (10% of the gap), while HISS's and r²SCAN's failed it. HSE06's differences within a host missed by 0.14 eV, nearly their own mean size, its only three in oxides were about 0.4 eV too shallow, and no gate oxide or silicon nitride was checked."], "members": [{"member": "As_N", "HSE06": 0.41, "DD-r²SCAN": 0.6, "HISS": 0.62, "r²SCAN": 0.06}, {"member": "As_N–v_N", "note": "Its own record has further notes.", "HSE06": 2.63, "DD-r²SCAN": 2.82, "HISS": 3.11, "r²SCAN": 1.99}, {"member": "As_N–Li_Ga", "note": "Its own record has further notes. In As_N–Li_Ga(+1), Li has left its site. The search for starts, in HSE06 or r²SCAN, met a state well under its own lowest As_N–Li_Ga(+1), at this charge or another, in which the host had rearranged further or another defect had formed. That state wasn't taken as a start.", "HSE06": 1.12, "DD-r²SCAN": 1.31, "HISS": 1.42}, {"member": "As_N–Be_Ga", "HISS": 1.05, "r²SCAN": 0.09}, {"member": "As_N–B_Ga", "HSE06": 0.64, "HISS": 0.9, "r²SCAN": 0.23}, {"member": "As_N–F_N", "note": "+1 is never the stable charge.", "HSE06": 1.96, "DD-r²SCAN": 2.21, "HISS": 2.37, "r²SCAN": 1.42}, {"member": "As_N–Mg_Ga", "note": "+1 is never the stable charge. Its own record has further notes. It's outside the gap in r²SCAN.", "HSE06": 0.44, "HISS": 0.66}, {"member": "Al_Ga–As_N", "note": "Its own record has further notes.", "DD-r²SCAN": 0.65, "HISS": 0.68, "r²SCAN": 0.09}, {"member": "As_N–P_N", "HSE06": 1.05, "DD-r²SCAN": 1.23, "HISS": 1.29}, {"member": "As_N–Sc_Ga", "note": "Its own record has further notes.", "HSE06": 0.51, "DD-r²SCAN": 0.7, "HISS": 0.78, "r²SCAN": 0.13}, {"member": "As_N–Mn_Ga", "HSE06": 1.11, "DD-r²SCAN": 1.26, "HISS": 1.15}, {"member": "As_N–Fe_Ga", "DD-r²SCAN": 1.32, "HISS": 1.33, "r²SCAN": 0.95}, {"member": "As_N–Zn_Ga", "note": "Its own record has further notes.", "HSE06": 0.43, "DD-r²SCAN": 0.54, "HISS": 0.54, "r²SCAN": 0.13}, {"member": "As_N–As_N", "HSE06": 1.25, "DD-r²SCAN": 1.43, "HISS": 1.5, "r²SCAN": 0.78}, {"member": "As_N–Cd_Ga", "HSE06": 0.51, "DD-r²SCAN": 0.62, "HISS": 0.63}, {"member": "As_N–In_Ga", "note": "Its own record has further notes.", "HSE06": 0.5, "HISS": 0.74, "r²SCAN": 0.13}]}, {"quantity": "the mean of the two charges' relaxation energies, in eV", "methods_and_checks": ["DFT, in supercells of 120 to 224 sites, with the screened hybrid HSE06, r²SCAN with 1/ε∞ of exact exchange (DD-r²SCAN), the middle-range hybrid HISS and plain r²SCAN. Each has its own band edges and its own curves, along the line between the two charges' minima. A small v is a vacancy. These missed their lab check: 20 in HSE06, mostly in GaN, were too large by 0.17 eV on average (53% of their mean), as an offset and not a factor, though changes within a host were good to 28%."], "members": [{"member": "As_N", "note": "r²SCAN's rests on an extended curve.", "HSE06": 0.44, "r²SCAN": 0.3}, {"member": "As_N–v_N", "note": "Its own record has further notes.", "HSE06": 0.75, "DD-r²SCAN": 0.78, "HISS": 0.84, "r²SCAN": 0.68}, {"member": "As_N–Li_Ga", "note": "Its own record has further notes. In As_N–Li_Ga(+1), Li has left its site.", "HSE06": 0.72, "DD-r²SCAN": 0.74, "HISS": 0.81}, {"member": "As_N–Be_Ga", "HSE06": 1.29, "DD-r²SCAN": 1.34}, {"member": "As_N–B_Ga", "note": "r²SCAN's rests on an extended curve.", "HSE06": 0.62, "DD-r²SCAN": 0.67, "HISS": 0.8, "r²SCAN": 0.46}, {"member": "As_N–F_N", "note": "+1 is never the stable charge.", "DD-r²SCAN": 1.04, "HISS": 1.15, "r²SCAN": 0.91}, {"member": "As_N–Mg_Ga", "note": "+1 is never the stable charge. Its own record has further notes.", "DD-r²SCAN": 1.43}, {"member": "Al_Ga–As_N", "note": "Its own record has further notes. r²SCAN's rests on an extended curve.", "HSE06": 0.47, "DD-r²SCAN": 0.48, "r²SCAN": 0.34}, {"member": "As_N–P_N", "DD-r²SCAN": 0.58, "HISS": 0.63, "r²SCAN": 0.47}, {"member": "As_N–Sc_Ga", "note": "Its own record has further notes. r²SCAN's rests on an extended curve.", "HSE06": 0.47, "DD-r²SCAN": 0.48, "r²SCAN": 0.34}, {"member": "As_N–Mn_Ga", "HISS": 0.65, "r²SCAN": 0.56}, {"member": "As_N–Fe_Ga", "HSE06": 0.44, "DD-r²SCAN": 0.44, "HISS": 0.47, "r²SCAN": 0.4}, {"member": "As_N–Zn_Ga", "note": "Its own record has further notes.", "HISS": 0.38}, {"member": "As_N–As_N", "HISS": 0.64, "r²SCAN": 0.5}, {"member": "As_N–Cd_Ga", "r²SCAN": 0.27}, {"member": "As_N–In_Ga", "note": "Its own record has further notes. r²SCAN's rests on an extended curve.", "HSE06": 0.44, "r²SCAN": 0.34}]}, {"quantity": "the classical barrier to capturing an electron, in eV, where the level is in the gap and the curves give one under 2.5", "methods_and_checks": ["DFT, in supercells of 120 to 224 sites, with the screened hybrid HSE06, r²SCAN with 1/ε∞ of exact exchange (DD-r²SCAN), the middle-range hybrid HISS and plain r²SCAN. Each has its own band edges and its own curves, along the line between the two charges' minima. A small v is a vacancy. These missed their lab check: half of 16 in HSE06 were 0.12 to 2.3 eV where the measured activation energy is under 0.09, so a high one doesn't show that the real capture is slow."], "members": [{"member": "As_N"}, {"member": "As_N–v_N", "note": "Its own record has further notes. DD-r²SCAN's and HISS's rest on an extended curve.", "HSE06": 0.01, "DD-r²SCAN": 0.0, "HISS": 0.0, "r²SCAN": 0.04}, {"member": "As_N–Li_Ga", "note": "Its own record has further notes. In As_N–Li_Ga(+1), Li has left its site."}, {"member": "As_N–Be_Ga", "note": "HSE06's, DD-r²SCAN's, HISS's and r²SCAN's rest on an extended curve.", "HSE06": 0.05, "r²SCAN": 0.04}, {"member": "As_N–B_Ga"}, {"member": "As_N–F_N", "note": "+1 is never the stable charge.", "HSE06": 0.01, "DD-r²SCAN": 0.04, "HISS": 0.06, "r²SCAN": 0.0}, {"member": "As_N–Mg_Ga", "note": "+1 is never the stable charge. Its own record has further notes. HSE06's, DD-r²SCAN's and HISS's rest on an extended curve.", "HSE06": 0.05}, {"member": "Al_Ga–As_N", "note": "Its own record has further notes."}, {"member": "As_N–P_N"}, {"member": "As_N–Sc_Ga", "note": "Its own record has further notes."}, {"member": "As_N–Mn_Ga", "note": "HSE06's, DD-r²SCAN's, HISS's and r²SCAN's rest on an extended curve."}, {"member": "As_N–Fe_Ga"}, {"member": "As_N–Zn_Ga", "note": "Its own record has further notes. HSE06's is over 2.5."}, {"member": "As_N–As_N"}, {"member": "As_N–Cd_Ga", "note": "HSE06's is over 2.5."}, {"member": "As_N–In_Ga", "note": "Its own record has further notes."}]}, {"quantity": "the classical barrier to capturing a hole, in eV, where the level is in the gap and the curves give one under 2.5", "methods_and_checks": ["DFT, in supercells of 120 to 224 sites, with the screened hybrid HSE06, r²SCAN with 1/ε∞ of exact exchange (DD-r²SCAN), the middle-range hybrid HISS and plain r²SCAN. Each has its own band edges and its own curves, along the line between the two charges' minima. A small v is a vacancy. These missed their lab check: half of 16 in HSE06 were 0.12 to 2.3 eV where the measured activation energy is under 0.09, so a high one doesn't show that the real capture is slow."], "members": [{"member": "As_N", "note": "DD-r²SCAN's and HISS's rest on an extended curve.", "HSE06": 0.0, "DD-r²SCAN": 0.03, "HISS": 0.01, "r²SCAN": 0.04}, {"member": "As_N–v_N", "note": "Its own record has further notes."}, {"member": "As_N–Li_Ga", "note": "Its own record has further notes. In As_N–Li_Ga(+1), Li has left its site. HISS's rests on an extended curve."}, {"member": "As_N–Be_Ga", "HSE06": 0.04, "HISS": 0.08, "r²SCAN": 0.01}, {"member": "As_N–B_Ga", "note": "HSE06's, DD-r²SCAN's, HISS's and r²SCAN's rest on an extended curve.", "HSE06": 0.01, "DD-r²SCAN": 0.06, "HISS": 0.02, "r²SCAN": 0.02}, {"member": "As_N–F_N", "note": "+1 is never the stable charge. HSE06's, DD-r²SCAN's, HISS's and r²SCAN's rest on an extended curve."}, {"member": "As_N–Mg_Ga", "note": "+1 is never the stable charge. Its own record has further notes.", "HSE06": 0.0, "DD-r²SCAN": 0.01, "HISS": 0.0}, {"member": "Al_Ga–As_N", "note": "Its own record has further notes. HSE06's, DD-r²SCAN's, HISS's and r²SCAN's rest on an extended curve.", "HSE06": 0.0, "DD-r²SCAN": 0.03, "HISS": 0.01, "r²SCAN": 0.04}, {"member": "As_N–P_N", "note": "DD-r²SCAN's, HISS's and r²SCAN's rest on an extended curve.", "r²SCAN": 0.02}, {"member": "As_N–Sc_Ga", "note": "Its own record has further notes. HSE06's, DD-r²SCAN's, HISS's and r²SCAN's rest on an extended curve.", "HSE06": 0.0, "DD-r²SCAN": 0.05, "HISS": 0.02, "r²SCAN": 0.03}, {"member": "As_N–Mn_Ga", "note": "HSE06's, DD-r²SCAN's, HISS's and r²SCAN's rest on an extended curve."}, {"member": "As_N–Fe_Ga"}, {"member": "As_N–Zn_Ga", "note": "Its own record has further notes.", "HSE06": 0.01, "DD-r²SCAN": 0.05, "HISS": 0.02, "r²SCAN": 0.01}, {"member": "As_N–As_N", "note": "HSE06's and DD-r²SCAN's rest on an extended curve.", "r²SCAN": 0.08}, {"member": "As_N–Cd_Ga", "HSE06": 0.03, "DD-r²SCAN": 0.09, "HISS": 0.06, "r²SCAN": 0.01}, {"member": "As_N–In_Ga", "note": "Its own record has further notes. HSE06's, DD-r²SCAN's and HISS's rest on an extended curve.", "HSE06": 0.01, "DD-r²SCAN": 0.06, "HISS": 0.04, "r²SCAN": 0.03}]}]}